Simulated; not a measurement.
{"formula": "Au5In2", "space_group": "C2/m", "property": "plasma frequency and Fermi velocity", "method": {"name": "r²SCAN", "program": "The DFT code and BoltzTraP2 26.3.1", "known_error": "In our tests on 28 metals, its plasma frequencies missed the measured ones by 13% in the median and were mostly too high, most of all in the magnets Fe and FeSn, at 1.7 and 2.6 times the measured."}, "notes": ["BoltzTraP2 interpolated the bands from 3459 irreducible k-points. The sums over the Fermi surface are at 300 K, without spin–orbit coupling. The plasma frequency is Drude's, unscreened. All electrons are taken to have one mean free path λ, which isn't calculated. Correlations that make electrons heavier are left out."], "caution": "The crystal's structure or ground state is in some doubt; see the notes after the results.", "values": {"plasma_frequency_eV": 6.65, "rms_fermi_velocity_1e5_m_per_s": 10.5, "resistivity_times_mean_free_path_1e-16_ohm_m2": 12.4, "lowest_plasma_frequency_eV": 5.87, "highest_plasma_frequency_eV": 7.65, "resistivity_times_mean_free_path_along_best_axis_1e-16_ohm_m2": 9.2, "resistivity_times_mean_free_path_along_worst_axis_1e-16_ohm_m2": 15.2}, "structure": {"cell": {"a": 7.747, "b": 7.629, "c": 4.769, "beta": 104.06}, "sites": [["Au", "2a", 0, 0, 0], ["Au", "8j", 0.1053, 0.315, 0.7861], ["In", "4i", 0.2491, 0, 0.6245]], "relaxed_in": "r²SCAN", "starting_structure": "a calculated one from the Alexandria database"}, "ground_state": {"method": "r²SCAN", "program": "dft", "energy_above_hull_meV_per_atom": 29, "magnetic_order": "none"}, "notes_on_the_results": {"notes": ["The plasma frequency is 7.65 eV normal to the ab plane, 6.31 along b and 5.87 along a, with a root mean square of 6.65. On their own k-mesh, these sums have 0.30 states per eV and atom at the Fermi level.", "The resistivity times λ is 9.20 × 10⁻¹⁶ Ω m² at 6° from the normal to the ab plane, 14.9 along b and 15.2 at 6° from a, with a harmonic mean of 12.4.", "The remaining notes are on the crystal's structure and ground state.", "The crystal's relaxation moved far from the starting structure.", "Another structure of this formula, one from Alexandria in space group C2/c, lies 13 meV per atom below the crystal."]}, "run_times": {"this_property": ["r²SCAN single point with band energies, 9 runs (7 atoms, 336 k-points): from 9 s (bands at 168 k-points) to 36 s (bands at 1,153 k-points) on 16 vCPUs, summing to 3.5 min.", "BoltzTraP2, band interpolation and Boltzmann transport, 3 runs (7 atoms, 4 bands): from 8 s (429 irreducible k-points) to 10 s (1,178 irreducible k-points) on 4 vCPUs (AMD EPYC), summing to 27 s.", "BoltzTraP2, band interpolation and Boltzmann transport (7 atoms, 4 bands, 3,459 irreducible k-points): 32 s on 32 vCPUs (Intel Xeon).", "Together these used 74 vCPU-minutes."]}}